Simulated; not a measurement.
{"formula": "Sr2AgAu6Si", "space_group": "C2/m", "property": "optical response and colour of a metal", "method": {"name": "r²SCAN", "program": "dft", "known_error": "In our tests on 21 metals, its reflectance near 633 nm missed the measured one by 4 percentage points in the median, but by 19 to 28 in copper, TiN and AuAl₂, and in an earlier test by 38 in VN."}, "notes": ["The spectrum is that of independent particles, without local fields or spin–orbit coupling. The free electrons' damping isn't calculated, but taken as 0.1 eV. The transitions between bands are smeared by 0.1 eV, and their lifetimes, which would smooth peaks and dips, are left out.", "A reflectance is a flat surface's at normal incidence, and the colour is that of its mirror reflection in daylight. They and ε are means over polarisations. The film is free-standing and has that mean ε, and the sunlight is AM1.5G. The sphere is far smaller than the wavelength, and a value for a range is a mean over photon energy.", "r²SCAN puts the filled d bands of Au too high, so any transitions from them begin too low, in a true metal by some tenths of an eV.", "The lowest plasmon is taken as the first energy at which ε₁ rises through zero with an ε₂ under 2, or under 5 if that zero is sharp."], "structure": {"cell": {"a": 12.174, "b": 5.642, "c": 8.743, "beta": 129.25}, "sites": [["Sr", "4i", 0.2694, 0, 0.8142], ["Ag", "2a", 0, 0, 0], ["Au", "4i", 0.2512, 0, 0.382], ["Au", "8j", 0.006, 0.2472, 0.275], ["Si", "2d", 0, 0.5, 0.5]], "relaxed_in": "r²SCAN", "starting_structure": "a calculated one from the Alexandria database"}, "values": {"unscreened_plasma_energy_of_free_electrons_eV": 4.04, "least_unscreened_plasma_energy_over_polarisations_eV": 3.12, "polarisation_of_plasmon_and_onset": "in the direction in which the crystal conducts best", "lowest_plasmon_eV": null, "interband_onset_eV": null, "reflectance_percent": {"450 nm": 57, "550 nm": 58, "633 nm": 64, "650 nm": 65}, "permittivity_at_633_nm": {"ε1": -8.8, "ε2": 13}, "interband_ε2": {"0.5 eV": 71, "0.75 eV": 54, "1 eV": 36, "1.25 eV": 27, "1.5 eV": 22, "2 eV": 13, "3 eV": 6.2, "5 eV": 4.5}, "plasmonic_quality_−ε1/ε2_at_633_nm": 0.66, "colour_CIELAB": {"L*": 81, "a*": 2, "b*": 2, "C*": 3}, "sunlight_absorbed_by_an_opaque_piece_percent": 35, "daylight_through_a_10_nm_film_percent": 34, "width_of_hyperbolic_range_eV": 0.0, "absorption_of_a_small_sphere_in_water_um2_per_um3": {"400 to 700 nm": 27, "700 to 1350 nm": 4.6}, "mean_interband_ε2_from_800_to_2500_nm": 40}, "ground_state": {"method": "r²SCAN", "program": "dft", "energy_above_hull_meV_per_atom": 103, "magnetic_order": "none"}, "notes_on_the_results": {"notes": ["The free electrons' plasma energy is 4.04 eV (4.8 at 24° from c, 4.0 along b and 3.1 at 63° from a). The plasmon is given for light polarised in the direction in which the crystal conducts best. That polarisation's ε₁ first rises through zero at 5.00 eV, but with an ε₂ of 3.9 that is too damped to count as a plasmon. With such a loss a zero counts only if its width is under a fifth of its energy, and this one's width is more than that energy. That polarisation has no plasmon up to 22 eV.", "For light polarised in the direction in which the crystal conducts best, the ε₂ of the transitions between bands is already over 1 at 0.3 eV, the lowest energy that is looked at, so no onset is given.", "At 633 nm, by axis, ε is −12 + 11i at 6° from a, −7.3 + 14i along b and −6.9 + 15i nearly perpendicular to the ab plane. Depending on the polarisation, the reflectance runs from 61 to 71%, a contrast of 10 points.", "The absorption of a small sphere of it in water has no strong, clear peak between 0.5 and 5 eV, but rises to 77 μm² per μm³ by 5 eV. The sphere's plasmon needs ε₁ near −3.5 and a small ε₂.", "From 6.17 eV to 7.56 eV, ε₁ is negative for one polarisation and positive for another, and that is the widest of several such stretches. But to count as hyperbolic it has to be larger in size than ε₂ in both, and no such range is 0.05 eV wide. Within that stretch it comes nearest at 6.85 eV, where ε is −0.48 + 2.7i along b and 0.51 + 2.9i at 19° from c."]}, "run_times": {"this_property": ["r²SCAN single point with independent-particle optics (10 atoms, 288 k-points, 144-point k-mesh for the optics, 156 bands, k·p interpolation between the k-points): 64 s on 16 vCPUs (Intel Xeon)."]}}